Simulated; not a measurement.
{"formula": "MgMn6GaGe5", "space_group": "Cm", "property": "altermagnetism and spin splitting", "method": {"name": "r²SCAN", "program": "dft", "known_error": "Its classing of a given order agreed with a second analysis for all 137 antiferromagnets in our tests, so it is as sure as the calculated order and structure."}, "notes": ["The remaining notes are on the crystal's structure and ground state.", "r²SCAN can give a metal moments that are too large, or that the real one lacks, and can choose the wrong order.", "r²SCAN's large moments on Mn made several metals' volumes over 5% too large in our tests."], "structure": {"cell": {"a": 9.148, "b": 5.299, "c": 8.093, "beta": 90}, "sites": [["Mg", "2a", 0, 0, 0], ["Mn", "2a", 0.4988, 0, 0.2406], ["Mn", "2a", 0.4991, 0, 0.7278], ["Mn", "4b", 0.2504, 0.2485, 0.231], ["Mn", "4b", 0.2509, 0.2488, 0.7394], ["Ga", "2a", 0.0043, 0, 0.3365], ["Ge", "2a", 0.0054, 0, 0.6564], ["Ge", "2a", 0.3199, 0, 0.4824], ["Ge", "2a", 0.3359, 0, 0.987], ["Ge", "2a", 0.6609, 0, 0.9877], ["Ge", "2a", 0.6736, 0, 0.4809]], "relaxed_in": "r²SCAN", "starting_structure": "a calculated one, made by putting other elements into a structure from the Materials Project or the Crystallography Open Database and relaxing it with the learned potential PET-OMat"}, "values": {"is_altermagnet": false, "largest_spin_moment_within_a_sphere_μB": 3.31}, "ground_state": {"method": "r²SCAN", "program": "dft", "energy_above_hull_meV_per_atom": 64, "magnetic_order": "antiferromagnetic"}, "notes_on_the_results": {"notes": ["In the calculated order, spins are opposed in all of the Mn2–Mn4 pairs at 2.63 Å and in all of the Mn1–Mn3 pairs at 2.63 Å. An element's sites are numbered as they come in the structure. The real crystal's pattern can be another.", "It isn't an altermagnet, since a translation takes one spin's atoms to the other's, which makes the two spins' bands the same at every k-point. None of the orders that were searched is one.", "The remaining notes are on the crystal's structure and ground state.", "The crystal's structure is within 0.1 Å of space group Cmm2.", "The crystal's relaxation began in space group P6mm with 13 atoms in the primitive cell, and didn't keep that symmetry."]}}